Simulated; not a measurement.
{"formula": "BiGaCr2S6", "space_group": "P2_1/m", "property": "relaxed structure and formation energy", "method": {"name": "r²SCAN", "program": "dft", "known_error": "On compounds other than oxides and halides in our tests, it missed measured formation enthalpies by 0.06 eV per atom and volumes by 1.6% on average. Its competing phases and elements may have used any of our builds. Put on one zero, their energies agreed within 0.13 meV per atom in nine of ten, but about one magnetic run in fifty ended in another state."}, "notes": ["A learned potential took the relaxation's first steps, and DFT finished it. No distortion of lower symmetry was looked for, except any that an order of spins or orbitals brings, so the crystal may be unstable against one.", "The values with spin–orbit coupling rest on a further run, with no atom moved and the spins started along c. All the others leave it out. In our tests on four compounds of Pb, formation energies lay 0.12 eV per atom below measured enthalpies on average without the coupling, and 0.03 below with it.", "The hull is built from a list of measured and predicted phases of these elements, in the same method. Most of those were relaxed by a learned potential and then loosely by DFT, which in a few left the potential's cell as it was.", "In our tests the cohesive energies of 22 transition metals missed by 0.4 eV per atom on average, and a compound carries its elements' errors in proportion.", "Without spin–orbit coupling, which lowers free atoms of Tl, Pb, Bi and Po, the cohesive energy is too high.", "A label such as Cr1 counts that element's sites, in the structure's order.", "Our list of phases has no other structure of this formula, so none was compared.", "Its gap is called direct or indirect in the zone of the magnetic cell, which is twice as large as the crystal's primitive cell and folds its bands.", "With spin–orbit coupling a gap in r²SCAN is usually too narrow, so it needn't be nearer the real one than the gap without.", "r²SCAN can choose the wrong magnetic order, or give one to a crystal that really has none."], "caution": "Some of these results are doubtful; see the notes after them.", "structure": {"cell": {"a": 10.769, "b": 3.654, "c": 11.616, "beta": 115.67}, "sites": [["Bi", "2e", 0.0894, 0.25, 0.3681], ["Ga", "2e", 0.6587, 0.25, 0.9042], ["Cr", "2e", 0.244, 0.25, 0.764], ["Cr", "2e", 0.4569, 0.25, 0.3583], ["S", "2e", 0.0412, 0.25, 0.8035], ["S", "2e", 0.249, 0.25, 0.1498], ["S", "2e", 0.4499, 0.25, 0.7216], ["S", "2e", 0.6396, 0.25, 0.5684], ["S", "2e", 0.649, 0.25, 0.0928], ["S", "2e", 0.8549, 0.25, 0.3911]], "relaxed_in": "r²SCAN", "before_relaxation": {"source": "a calculated one from the Open Quantum Materials Database", "space_group": "P2_1/m", "cell": {"a": 10.742, "b": 3.662, "c": 11.613, "beta": 115.64}, "sites": [["Bi", "2e", 0.0921, 0.25, 0.3697], ["Ga", "2e", 0.6608, 0.25, 0.9061], ["Cr", "2e", 0.2439, 0.25, 0.7619], ["Cr", "2e", 0.457, 0.25, 0.3578], ["S", "2e", 0.043, 0.25, 0.8029], ["S", "2e", 0.2472, 0.25, 0.1509], ["S", "2e", 0.4506, 0.25, 0.7212], ["S", "2e", 0.6379, 0.25, 0.568], ["S", "2e", 0.6495, 0.25, 0.0959], ["S", "2e", 0.8541, 0.25, 0.3916]]}}, "values": {"formation_energy_eV_per_atom": -0.839, "energy_above_hull_meV_per_atom": 4, "cohesive_energy_eV_per_atom": 3.82, "band_gap_eV": 1.35, "gap_is_direct": false, "least_direct_gap_eV": 1.6, "density_g_per_cm3": 4.64, "volume_Å3_per_atom": 20.6, "magnetic_order": "antiferromagnetic", "kind_of_order_is_decided_in_this_method": true, "net_moment_μB_per_formula_unit": 0.0, "formation_energy_with_spin_orbit_eV_per_atom": -0.809, "band_gap_with_spin_orbit_eV": 1.22, "dimensions_of_bonding": 3, "is_polar": false, "nearest_neighbours_Å": {"Ga–S": 2.24, "Cr–S": 2.38, "Bi–S": 2.62}, "neighbours": {"Bi": "7 S (3 at 2.62 to 2.65 and 4 at 3.17 to 3.25 Å) [1 more S at 3.63 Å]", "Ga": "4 S (1 at 2.24, 2 at 2.29 and 1 at 2.33 Å) [GaS₄ tetrahedron, angles 96 to 119°]", "Cr1 and Cr2": "6 S at 2.38 to 2.49 Å [CrS₆ octahedron, angles 82 to 99°]", "S1": "1 Cr at 2.42 Å and 2 Bi at 2.62 Å", "S2": "2 Ga at 2.29 Å and 1 Cr at 2.49 Å", "S3": "1 Ga at 2.33 Å and 3 Cr (2 at 2.45 and 1 at 2.47 Å)", "S4": "3 Cr (1 at 2.38 and 2 at 2.43 Å) and 2 Bi at 3.25 Å", "S5": "1 Ga at 2.24 Å and 2 Cr at 2.40 Å", "S6": "2 Cr at 2.46 Å and 3 Bi (1 at 2.65 and 2 at 3.17 Å)"}, "shortest_distances_of_other_pairs_Å": {"Ga–Cr": 3.3, "Cr–Cr": 3.52, "Bi–Bi": 3.65, "Ga–Ga": 3.65, "Bi–Cr": 3.72}, "lowest_mixture_of_other_formulas": [{"formula": "BiCrS3", "space_group": "Pnma", "share_of_atoms": 0.5, "formation_energy_eV_per_atom": -0.737, "structure_is_by_analogy": true}, {"formula": "GaCrS3", "space_group": "Pnma", "share_of_atoms": 0.5, "formation_energy_eV_per_atom": -0.949, "structure_is_by_analogy": true}], "energy_above_that_mixture_meV_per_atom": 4}, "notes_on_the_results": {"notes": ["Through its 7 S, Bi shares faces with 2 Bi, edges with 2 Bi and 4 Cr, and corners with 6 Cr. Through its 4 S, Ga shares edges with 2 Cr, and corners with 2 Ga (Ga–S–Ga 106°) and 3 Cr. Through its 6 S, Cr1 shares edges with 3 Bi and 2 Cr, and corners with 2 Bi, 3 Ga and 2 Cr (Cr–S–Cr 129°). Through its 6 S, Cr2 shares edges with 1 Bi, 2 Ga and 4 Cr, and corners with 4 Bi and 2 Cr (Cr–S–Cr 129°).", "The strongest bonds, judged by their lengths, form layers, but the longer bonds between those, of which the shortest is Bi–S at 3.17 Å, add up to enough for the network to count as three-dimensional. They wouldn't if all were about 0.1 Å longer, so calling it three-dimensional says little about how firmly the layers hold.", "The formation energy is relative to rhombohedral Bi, α-Ga, antiferromagnetic bcc Cr and orthorhombic S₈.", "Its band edges weren't searched for again with spin–orbit coupling, so its gap with that may be too wide.", "Without a U, the gap in r²SCAN of a compound with moments on an open d shell can be several times too narrow."]}, "run_times": {"relaxation_and_ground_state": ["The learned potential PET-OMat, first guess at the structure, which DFT may not use (20 atoms): 9 s on 4 vCPUs (AMD EPYC).", "r²SCAN single point, 26 runs (spin-polarised): from 8 s (20 atoms, 32 k-points, light settings) to 29 s (40 atoms, 16 k-points, light settings) on 16 vCPUs, summing to 5.8 min.", "r²SCAN single point (20 atoms, 32 k-points, light settings): 13 s on 4 vCPUs (AMD EPYC).", "r²SCAN relaxation, 4 runs (spin-polarised): from 21 s (20 atoms, 100 k-points, 2 steps) to 47 s (40 atoms, 60 k-points, 5 steps) on 16 vCPUs (AMD EPYC), summing to 2.0 min.", "r²SCAN single point with band energies, 4 runs (40 atoms, spin-polarised): from 28 s (10 k-points, bands at 16 k-points) to 91 s (60 k-points, bands at 45 k-points) on 16 vCPUs (AMD EPYC), summing to 4.3 min.", "r²SCAN+SOC single point with band energies (40 atoms, 10 k-points, bands at 16 k-points): 13 min on 16 vCPUs (AMD EPYC).", "Together these used 6.7 vCPU-hours."]}}